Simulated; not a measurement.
{"formula": "BaCuB2O5", "space_group": "C2", "property": "the electronic and static permittivities, Born charges and optical vibrations at Γ", "method": {"name": "the dielectric response, starting from the crystal as relaxed in r²SCAN+U (U = 3 eV on Cu)", "program": "our DFT code", "run_in": "r²SCAN+U, with HSE06's ε∞", "as_run": ["Our DFT code calculated the vibrations at Γ and the Born charges in r²SCAN+U, from the forces and the Berry phases with atoms moved, for the relaxed crystal, in its magnetic order. Perturbation theory here doesn't take that functional with spin, so the electronic permittivity is HSE06's, on the same structure. In our tests HSE06's electronic permittivity was 5% below the measured one in MnO, and 7 to 25% below PBEsol+U's in four oxides."], "by_quantity": ["birefringence: HSE06, on the structure from r²SCAN+U, of the electrons alone, at long wavelengths; in size", "electronic permittivity: HSE06, on the structure from r²SCAN+U", "refractive index: HSE06, on the structure from r²SCAN+U, of the electrons alone, at long wavelengths"], "in_general": "Perturbation theory gives the electronic permittivity and, except in most magnets, the Born charges. Where it can't take the ground state's functional, another stands in. Harmonic vibrations give the ions' part. Against measurements, r²SCAN's electronic permittivity was typically 5% off (HSE06's 2%), at worst 31% high or 66% low, and the top frequency 3%. Across 120 crystals, r²SCAN's static permittivity was typically 4% off below 20, and 21% above. Our DFT code gives the electrons' response and force constants. A repeat uses VASP. Our own scripts take slopes where runs give only forces or Berry phases, impose symmetry and sum rules, find the modes, and apply Gonze and Lee's formulas."}, "notes": ["Our DFT code calculated the vibrations at Γ and the Born charges in r²SCAN+U, from the forces and the Berry phases with atoms moved, for the relaxed crystal, in its magnetic order. Perturbation theory here doesn't take that functional with spin, so the electronic permittivity is HSE06's, on the same structure. In our tests HSE06's electronic permittivity was 5% below the measured one in MnO, and 7 to 25% below PBEsol+U's in four oxides."], "structure": {"cell": {"a": 6.468, "b": 9.171, "c": 4.016, "beta": 96.37}, "sites": [["Ba", "2a", 0, 0, 0], ["Cu", "2b", 0, 0.5892, 0.5], ["B", "4c", 0.1792, 0.3041, 0.403], ["O", "2b", 0, 0.2344, 0.5], ["O", "4c", 0.1876, 0.7237, 0.7578], ["O", "4c", 0.2157, 0.4479, 0.4671]], "relaxed_in": "r²SCAN+U (U = 3 eV on Cu)", "starting_structure": "a measured one from the Crystallography Open Database"}, "values": {"electronic_permittivity": "2.93 (in HSE06, on the structure from r²SCAN+U)", "static_permittivity": 7.5, "refractive_index": "1.713 (in HSE06, on the structure from r²SCAN+U)", "birefringence": "0.181 (in HSE06, on the structure from r²SCAN+U)", "lowest_optical_vibration_at_Γ_in_cm⁻¹": "97 (in r²SCAN+U)", "highest_vibration_at_Γ_without_the_longitudinal_shift_in_cm⁻¹": "1358 (in r²SCAN+U)", "highest_vibration_at_Γ_with_the_longitudinal_shift_in_cm⁻¹": 1480}, "notes_on_the_results": {"notes": ["Electronic permittivity ε∞, with the ions held: 3.19 along b, and from 2.57 to 3.04 in the plane of a and c, with a mean of 2.93. Well below the gap and above the vibrations, the mean gives a refractive index of 1.713, and the birefringence is 0.181.", "Born charges in e, as means over directions: Ba +2.67, Cu +1.91 (principal values +0.95, +2.36 and +2.43), B +2.11 (principal values +0.48, +2.67 and +3.19), O1 −1.70 (principal values −2.78, −1.58 and −0.75), O2 −1.81 (principal values −2.78, −1.43 and −1.21), O3 −1.74 (principal values −2.53, −1.59 and −1.12).", "Static permittivity, with the ions free and the cell held: 8.87 along b, and from 6.25 to 7.41 in the plane of a and c, with a mean of 7.51. Of the 4.58 that the ions add to the mean, 1.08 comes from the vibration at 97 cm⁻¹ (kinetic energy 53% Ba, 24% Cu and 19% O), 0.60 from that at 132 cm⁻¹ (37% Ba, 31% O and 25% Cu) and 0.41 from that at 145 cm⁻¹ (64% O, 19% Ba and 10% B). The polar vibrations' mean frequency, weighted by what each adds and taken over inverse squares, is 141 cm⁻¹.", "Optical vibrations at Γ, without the longitudinal shift, run from 97 to 1358 cm⁻¹, and number 24. The lowest one's kinetic energy is 53% Ba, 24% Cu and 19% O, and the highest one's 75% B and 25% O. With the field that a long polar wave brings, the highest frequency in any direction is 1480 cm⁻¹.", "For comparison, the crystal was relaxed again and calculated wholly in PBEsol, with a U of 7 eV on Cu. Its volume there is 1.2% smaller. That gives a mean electronic permittivity of 3.47 and a static one of 8.57, with the lowest vibration at 90 cm⁻¹."]}, "run_times": {"this_calculation": ["Our DFT code, r²SCAN+U finite-difference Γ-point phonons with their ground state (9 atoms, 120 k-points, spin-polarised): 8.6 min on 16 vCPUs (Intel Xeon).", "Our DFT code, r²SCAN+U single point with Berry-phase polarisation (9 atoms, 175 k-points, spin-polarised): 55 s on 4 vCPUs (AMD EPYC).", "Our DFT code, r²SCAN+U single point with Berry-phase polarisation, 27 runs (9 atoms, 175 k-points, spin-polarised): 15 to 48 s each on 16 vCPUs, summing to 14 min.", "Our DFT code, HSE06 single point (9 atoms, 45 k-points, spin-polarised): 72 s on 16 vCPUs (AMD EPYC).", "Our DFT code, HSE06 DFPT permittivity and Born charges with their ground state (9 atoms, 45 k-points, 128-point k-mesh for the field's response in a reduced basis, 224-point k-mesh for the sum of the electric susceptibility, 3×3×3 k-mesh for the exact exchange in that response, spin-polarised): 95 min on 32 vCPUs (AMD EPYC).", "Our DFT code, PBEsol+U single point, 5 runs (9 atoms, spin-polarised): from 4 s (40 k-points, light settings) to 38 s (324 k-points) on 4 vCPUs (AMD EPYC), summing to 74 s.", "Our DFT code, PBEsol+U search for the lowest filling of the orbitals, 2 runs (9 atoms, 24 k-points, spin-polarised, light settings): 8 to 10 s each on 4 vCPUs.", "Our DFT code, PBEsol+U relaxation (9 atoms, 80 k-points, spin-polarised, 8 steps): 79 s on 4 vCPUs (AMD EPYC).", "Our DFT code, PBEsol+U single point with band energies (9 atoms, 324 k-points, bands at 174 k-points, spin-polarised): 23 s on 16 vCPUs (Intel Xeon).", "Our DFT code, PBEsol+U single point with band energies, 2 runs (9 atoms, 324 k-points, spin-polarised): 28 s (bands at 36 k-points) and 33 s (bands at 10 k-points) on 4 vCPUs (AMD EPYC).", "Our DFT code, PBEsol+U DFPT Γ-point phonons, permittivity and Born charges with their ground state (9 atoms, 120 k-points, 480-point k-mesh for the field's response in a reduced basis, 800-point k-mesh for the sum of the electric susceptibility, spin-polarised): 5.5 min on 16 vCPUs (Intel Xeon).", "Together these used 59 vCPU-hours."]}}